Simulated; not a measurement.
{"formula": "Y5Fe2Te2", "space_group": "Cmcm", "property": "orbital make-up of the electronic states", "method": {"name": "r²SCAN+rVV10, with Löwdin's projections of the states", "program": "our DFT code", "known_error": "In our tests on 61 crystals, our DFT code and VASP agreed within 0.05 eV on a centre and 1 point on a share nine times in ten, but another choice of orbitals often changes a share by 10 to 60% of itself, and typically moves a centre by 0.1 eV, or by 0.3 for an early metal's d and 0.7 for a metal's p."}, "notes": ["Our DFT code projects the states on free atoms' orbitals, made orthogonal by Löwdin's method, and our own script averages over energy, so counts and shares are approximate.", "A shell's centre is the mean energy of the middle 80% of its filled states, over all its element's atoms, and its marks are the means around their 10% and 90% points. Its count includes its share of the bonds, so a formally empty shell has one too.", "Energies are from the Fermi level, and states are counted down to −12 eV, or −17 for Y 4d, Te 5s and Te 5p. A shell may have gaps between its marks, so its centre is a mean and needn't be a level. Weight in a distant band can pull a mark far out, and the centre too.", "Densities of states are of both spins, and are converged to about 5%, except beside narrow peaks and in dips. Those at the Fermi level are averaged over about 0.1 eV, so beside a steep edge they take in its tail.", "The rest of the states lies in shells that aren't named, such as most elements' outer s, or in no orbital, as between the atoms. Most metals' empty p shells aren't projected on, so their neighbours' counts and shares take in part of that weight.", "The d shell of Y is wide enough to take in part of the neighbours' states, so its weight in the filled states and at the Fermi level can be too high.", "These states are calculated without spin–orbit coupling, which would split Te 5p.", "The remaining notes are on the crystal's structure and ground state.", "r²SCAN+rVV10 can give a metal moments that are too large, or that the real one lacks, and can choose the wrong order."], "structure": {"cell": {"a": 3.993, "b": 15.124, "c": 15.11}, "sites": [["Y", "4c", 0, 0.1065, 0.25], ["Y", "8f", 0, 0.2447, 0.6259], ["Y", "8f", 0, 0.4644, 0.1199], ["Fe", "4c", 0, 0.3248, 0.25], ["Fe", "4c", 0, 0.9056, 0.25], ["Te", "8f", 0, 0.1178, 0.0386]], "relaxed_in": "r²SCAN+rVV10", "starting_structure": "a measured one from the Crystallography Open Database"}, "values": {"filled_shells": {"Y 4d": {"electrons_per_atom": 2.2, "centre_eV": -1.87, "lower_mark_eV": -5.4, "upper_mark_eV": -0.3}, "Fe 3d": {"electrons_per_atom": 6.8, "centre_eV": -2.15, "lower_mark_eV": -3.5, "upper_mark_eV": -0.7}, "Te 5s": {"electrons_per_atom": 1.7, "centre_eV": -12.35, "lower_mark_eV": -12.8, "upper_mark_eV": -10.9}, "Te 5p": {"electrons_per_atom": 4.5, "centre_eV": -4.06, "lower_mark_eV": -5.3, "upper_mark_eV": -2.3}}, "states_at_the_fermi_level_per_eV_per_atom": 0.4, "mean_states_per_eV_per_atom_in_ranges_from_the_fermi_level": {"−1.5 to 0 eV": 0.85, "−0.3 to 0 eV": 0.7, "0 to 0.3 eV": 0.54, "0 to 1.5 eV": 0.83}, "shares_at_the_fermi_level_percent": {"Y 4d": 68, "Fe 3d": 15, "Te 5p": 3, "the rest": 15}, "states_at_the_fermi_level_per_eV_per_atom_of_its_element": {"Y 4d": 0.49, "Fe 3d": 0.27, "Te 5s": 0.005, "Te 5p": 0.048}}, "ground_state": {"method": "r²SCAN+rVV10", "program": "our DFT code", "energy_above_hull_meV_per_atom": 22, "magnetic_order": "antiferromagnetic"}, "notes_on_the_results": {"notes": ["Within 1.5 eV of the Fermi level the density of states, per eV and atom and averaged over about 0.1 eV, is highest (1.10) at −0.45 eV. It stays above half of that from −2.03 to −0.12 eV, which reaches beyond those 1.5 eV. Within 1.5 eV of the Fermi level it is lowest (0.40) at the Fermi level."]}, "run_times": {"this_property": ["Our DFT code, r²SCAN+rVV10 single point with density of states (36 atoms, 81 k-points, 425-point k-mesh for the density of states, spin-polarised): 10 min on 16 vCPUs (AMD EPYC)."]}}